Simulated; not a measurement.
{"formula": "AgCuIn2S4", "space_group": "I-42m", "property": "point defect", "of": {"defect": "F on S's site"}, "method": {"name": "HSE06 supercell at one k-point, with the atoms held where r²SCAN left them after a search in PBEsol, and corrected for its size", "program": "VASP 6.6.1, with our DFT code for the band gap and the permittivities, and pydefect 0.10.1 for the correction"}, "notes": ["Only the nearest neighbours are listed, so longer bonds may be left out.", "A shallow level's depth isn't the hybrid's own, since the model takes its mass and permittivity from the study in r²SCAN.", "The remaining notes are on the crystal's structure and ground state.", "r²SCAN puts Cu's and Ag's filled d levels too high, so such a compound's gap is typically 0.6 to 1.1 eV too narrow, and can close."], "caution": "Some of these results are doubtful; see the notes after them.", "structure": {"cell": {"a": 5.681, "c": 11.296}, "sites": [["Ag", "2a", 0, 0, 0], ["Cu", "2b", 0, 0, 0.5], ["In", "4d", 0, 0.5, 0.25], ["S", "8i", 0.2316, 0.2316, 0.3803]], "relaxed_in": "r²SCAN", "starting_structure": "a calculated one from the Alexandria database"}, "values": {"host_band_gap_eV": 1.08, "stable_charges": [1, 0], "transition_levels": [{"charges": "+1/0", "above_valence_band_eV": 1.07, "below_conduction_band_eV": 0.01, "kind": "shallow donor"}]}, "ground_state": {"method": "r²SCAN", "program": "our DFT code", "energy_above_hull_meV_per_atom": 6, "magnetic_order": "none"}, "notes_on_the_results": {"notes": ["Charges from +1 to −1 were calculated, in a supercell of 48 atoms whose images lie 10.6 Å apart. There, at one mean-value k-point, away from Γ, VASP relaxed eleven defect structures with PBEsol, and then, with r²SCAN, the best at each charge that the defect held. A relaxation stops, often at its first step in the second functional, once it is predicted to gain under 4 meV more in the first or 8 meV in the second, and that gain is counted. One that runs out of steps may have up to 50 meV left. The size correction (after Kumagai and Oba) uses a static permittivity of 9.9 to 11.2 by axis, from our DFT code's perturbation theory with r²SCAN. That functional gives this crystal a direct gap of only 0.31 eV, so the permittivity is a rough one, from a coarse k-mesh that avoids the points of high symmetry.", "VASP then ran HSE06 on three of the defect's structures and on the perfect cell, with the atoms held. Those are the states that were stable in r²SCAN or might become so, and the hybrid hasn't tested any other charge. The valence-band top is the perfect cell's highest level, moved by r²SCAN's step from its k-point to the true top, and the gap of 1.1 eV is HSE06's by our DFT code.", "As the Fermi level rises through the gap, the defect's charge goes from +1 to 0. (+1/0) is shallow: no deeper state of its electron was found, and a hydrogen-like model with a calculated band mass of 0.12 free-electron masses binds it by roughly 0.014 eV. No negative state was found to be stable in the gap (though the crossing (+1/−1) lies only 0.20 eV inside the conduction band).", "Counting from the valence-band top, the study from r²SCAN's energies, in the same gap, has (+1/0) shallow, about 0.014 eV from the conduction-band bottom by a hydrogen-like model.", "At a charge of +1, it has 2 In at 2.17 Å, where S had 1 Cu at 2.30 Å, 2 In at 2.49 Å and 1 Ag at 2.55 Å (of which 1 Ag is now 3.66 Å away and 1 Cu is now 3.46 Å away), and lies 0.8 Å off the site."], "on_the_method": {"known_error": "Twenty donors' levels were 0.13 eV from measured ones on average, but the eight deeper than 0.1 eV were 0.3 off and the worst 1.2."}}, "run_times": {"this_property": ["Our DFT code, r²SCAN single point (8 atoms, 75 k-points): 7 s on 4 vCPUs (AMD EPYC).", "Our DFT code, HSE06 single point (8 atoms, 75 k-points): 29 s on 16 vCPUs (AMD EPYC).", "Our DFT code, r²SCAN single point with band energies (8 atoms, 5×5×5 k-mesh, bands at 4 k-points): 8 s on 4 vCPUs (AMD EPYC).", "Our DFT code, r²SCAN DFPT permittivity and Born charges with their ground state (8 atoms, 75 k-points): 9.4 min on 4 vCPUs (AMD EPYC).", "Our DFT code, r²SCAN DFPT Γ-point phonons with their ground state (8 atoms, 75 k-points): 7.6 min on 16 vCPUs (AMD EPYC).", "pydefect, finite-size charge corrections, 13 runs: 2 to 4 s each on 4 vCPUs, summing to 31 s.", "Its runs, timed or not, include those on the perfect crystal, and the semilocal search for the defect's structures."]}}